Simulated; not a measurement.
{"formula": "CuHg2BS4", "space_group": "I-4", "property": "point defect", "of": {"defect": "Mn on Cu's site"}, "method": {"name": "DD-RSH-CAM supercell at one k-point, with the atoms held where r²SCAN left them after a search in PBEsol, and corrected for its size", "program": "VASP 6.6.1, with our DFT code for the band gap and the permittivities, and pydefect 0.10.1 for the correction", "known_error": "Only four levels of V to Ni in semiconductors were checked, which were 0.5 eV from measured ones on average and up to 1.2."}, "notes": ["Those differ slightly, which adds to the error of any difference between the runs, and can by itself fail a check.", "Charges from +4 to 0 were calculated, in a supercell of 48 atoms whose images lie 10.1 Å apart. There, at one mean-value k-point, away from Γ, VASP relaxed 27 defect structures with PBEsol, and then, with r²SCAN, the best at each charge that the defect held. A relaxation stops, often at its first step in the second functional, once it is predicted to gain under 4 meV more in the first or 8 meV in the second, and that gain is counted. One that runs out of steps may have up to 50 meV left. The size correction (after Kumagai and Oba) uses a static permittivity of 17.2 to 19.8 by axis, from our DFT code's perturbation theory with r²SCAN. That functional gives this crystal a direct gap of only 0.44 eV, so the permittivity is a rough one, from a coarse k-mesh that avoids the points of high symmetry.", "Only the nearest neighbours are listed, so longer bonds may be left out.", "The remaining notes are on the crystal's structure and ground state.", "r²SCAN puts Cu's and Ag's filled d levels too high, so such a compound's gap is typically 0.6 to 1.1 eV too narrow, and can close."], "caution": "Some of these results are doubtful; see the notes after them.", "values": {"host_band_gap_eV": 1.5, "stable_charges": null, "transition_levels": [{"charges": "+4/+1", "above_valence_band_eV": null, "below_conduction_band_eV": null}, {"charges": "+1/0", "above_valence_band_eV": null, "below_conduction_band_eV": null}]}, "structure": {"cell": {"a": 5.493, "c": 10.195}, "sites": [["Cu", "2a", 0, 0, 0], ["Hg", "2b", 0, 0, 0.5], ["Hg", "2c", 0, 0.5, 0.25], ["B", "2d", 0, 0.5, 0.75], ["S", "8g", 0.1786, 0.2794, 0.8638]], "relaxed_in": "r²SCAN", "starting_structure": "a calculated one from the Alexandria database"}, "ground_state": {"method": "r²SCAN", "program": "our DFT code", "energy_above_hull_meV_per_atom": 34, "magnetic_order": "none"}, "notes_on_the_results": {"notes": ["VASP then ran DD-RSH-CAM on three of the defect's structures and on the perfect cell, with the atoms held. Those are the states that were stable in r²SCAN or might become so, with any other spin that lay lowest in PBEsol but that neither of the two could hold, and the hybrid hasn't tested any other charge. The valence-band top is the perfect cell's highest level, moved by r²SCAN's step from its k-point to the true top, and the gap of 1.5 eV is DD-RSH-CAM's by our DFT code. These values leave out spin–orbit coupling, which hardly changes the ground state's gap. DD-RSH-CAM's share of exact exchange falls from 100% at short range to 10% at long range, which is the inverse of the crystal's electronic permittivity, and is half way between at 0.4 Å. In our tests DD-RSH-CAM gives Cu₂O its measured gap, but makes those of CuCl, CuBr and CuI 0.5 to 0.8 eV too wide.", "As the Fermi level rises through the gap, the defect's charge seems to go from +4 to +1, then 0. (+4/+1) isn't settled: at a charge of +3, a further electron may well be held like the one before it, but this method can't show by how much. The charge of +1 may not be stable at all, since the state at a charge of +2 may lie lower. (+1/0) isn't settled: at a charge of 0, a further electron may well be held like the one before it, but this method can't show by how much. It isn't known whether the defect can turn negative.", "Counting from the valence-band top, the study from r²SCAN's energies, in HSE06's gap of 1.3 eV, has (+1/0) not settled.", "At a charge of +4, with two unpaired electrons and 61% of the atoms' spin on one Mn, it has 4 S at 2.35 Å, where Cu had 4 S at 2.29 Å. At a charge of +1, with five unpaired electrons and 98% of the atoms' spin on one Mn, it has 4 S at 2.40 Å, where Cu had 4 S at 2.29 Å.", "In DD-RSH-CAM some of the charge is in a band at a charge of 0, so that state is left out.", "At a charge of +4, DD-RSH-CAM leaves a force of 0.7 eV/Å, net of any in the perfect cell, on an atom, so that state might gain up to some tenths of an eV by relaxing.", "Where Mn has a partly filled d or f shell, its levels are less sure, since its structures and spins come from semilocal functionals, and a hybrid too can misplace such a shell. At a charge of +4 the host's own atoms have taken moments in the hybrid, which the runs without spin lack. That can make it far too stable, so these levels and energies can't be trusted.", "These further numbers aren't settled. A state at a charge of 0 isn't counted, since some of the charge is in a band. If it is counted, then by DD-RSH-CAM's own states, at +4, +1 and 0, (+4/+1) lies 0.14 eV below the conduction-band bottom, and (+1/0) lies 0.34 eV inside the conduction band. The energy of so spread an electron depends on the cell. At its one k-point, the perfect crystal's lowest empty level lies 0.63 eV above the conduction-band bottom, and the electron gains up to 0.19 eV by exchange with itself."]}, "run_times": {"this_property": ["Our DFT code, r²SCAN DFPT permittivity and Born charges with their ground state (8 atoms, 245 k-points, further k-points of its own for the field's response): 92 s on 16 vCPUs (AMD EPYC).", "Our DFT code, RPA@r²SCAN dielectric matrix at one q-point with its ground state (8 atoms, 4 k-points, 642 empty bands, 150 eV screening cutoff): 8 s on 16 vCPUs (AMD EPYC).", "Our DFT code, DD-RSH-CAM single point (8 atoms, 5×5×5 k-mesh): 49 s on 16 vCPUs (AMD EPYC).", "Our DFT code, DD-RSH-CAM's screened stand-in single point with band energies (8 atoms, 5×5×5 k-mesh, bands at 2 k-points): 72 s on 16 vCPUs (AMD EPYC).", "Our DFT code, HSE06 single point with band energies (8 atoms, 5×5×5 k-mesh, bands at 2 k-points): 1.9 min on 16 vCPUs (Intel Xeon).", "Our DFT code, r²SCAN single point with band energies (8 atoms, 128 k-points, bands at 4 k-points): 4 s on 4 vCPUs (AMD EPYC 9R45).", "Our DFT code, r²SCAN DFPT permittivity and Born charges with their ground state (8 atoms, 4×4×4 k-mesh): 3.5 min on 4 vCPUs (AMD EPYC 9R14).", "Our DFT code, r²SCAN DFPT Γ-point phonons with their ground state (8 atoms, 4×4×4 k-mesh): 15 min on 4 vCPUs (AMD EPYC 9R45).", "pydefect, finite-size charge corrections, 29 runs: 1 to 4 s each on 4 vCPUs, summing to 62 s.", "Its runs, timed or not, include those on the perfect crystal, and the semilocal search for the defect's structures."]}}